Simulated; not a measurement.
{"formula": "Mg2Fe3Sb", "space_group": "R-3m", "property": "Bader charges", "method": {"name": "r²SCAN, with Bader's analysis of the density", "program": "our DFT code", "known_error": "In our tests on over 100 crystals, our DFT code's and VASP's mean charges of an element differed by 0.01 e in the median, and by about 0.3 e at most, in perchlorates, where our DFT code's match a calculation with all the electrons."}, "notes": ["A Bader charge is not an oxidation state: in a salt it's usually smaller, and in an alloy it also counts how the atoms share the space.", "Our own script averages the atoms' charges, and gives any maximum of the density on a bond between two like atoms of a non-metal or metalloid to those atoms.", "Electrons between the atoms, as in an electride, count as an atom's unless the density has a maximum there.", "The values leave out spin–orbit coupling.", "The remaining notes are on the crystal's structure and ground state.", "r²SCAN puts the magnetic metals Cr, Fe and Co too low in energy beside many of their compounds, so one that has been made can seem unstable, most of all where that element is among its competing phases.", "r²SCAN can give a metal moments that are too large, or that the real one lacks, and can choose the wrong order."], "structure": {"cell": {"a": 5.152, "c": 12.735}, "sites": [["Mg", "6c", 0, 0, 0.3793], ["Fe", "9d", 0.5, 0, 0.5], ["Sb", "3a", 0, 0, 0]], "relaxed_in": "r²SCAN", "starting_structure": "a guess, made by putting other elements into a structure that a learned potential had relaxed, and scaling its cell"}, "values": {"mean_charges_e": {"Mg": 1.56, "Fe": -0.63, "Sb": -1.25}, "mean_basin_volumes_Å3": {"Mg": 6.3, "Fe": 19.0, "Sb": 27.9}}, "ground_state": {"method": "r²SCAN", "program": "our DFT code", "energy_above_hull_meV_per_atom": 284, "magnetic_order": "antiferromagnetic"}, "run_times": {"this_property": ["Our DFT code, r²SCAN single point with Bader charges (12 atoms, 500 k-points, spin-polarised): 20 s on 16 vCPUs (AMD EPYC)."]}}